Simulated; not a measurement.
{"formula": "Cd", "space_group": "P6_3/mmc", "property": "sound speeds, the Debye temperature, and rough estimates of the thermal conductivity", "method": {"name": "Christoffel's equation for sound, starting from the crystal as relaxed in SCAN", "program": "VASP 6.6.1", "run_in": "SCAN", "by_quantity": ["Debye temperature, longitudinal speed of sound, transverse speed of sound: SCAN, from the elastic constants"], "in_general": "The elastic constants, from strained cells in the ground state's own method, give the speeds and the Debye temperature. Cahill's model gives the conductivity of a glass, and Slack's formula a rough one for the crystal, with no scattering calculated and the anharmonicity guessed from Poisson's ratio. In our test on 51 measured crystals, with r²SCAN's elastic constants, Slack's was typically off by a factor of 2.6, either way. The ground state's own program gives the stresses. Our own scripts fit the elastic constants to them, and apply the published formulas."}, "values": {"longitudinal_sound_speed_of_a_polycrystal_in_km/s": 3.14, "shear_sound_speed_of_a_polycrystal_in_km/s": 1.69, "Debye_mean_of_the_sound_speeds_in_km/s": 1.79, "highest_sound_speed_in_any_direction_in_km/s": 3.95, "lowest_sound_speed_in_any_direction_in_km/s": 1.41, "acoustic_impedance_of_a_polycrystal_in_MRayl": 27.4, "Debye_temperature_from_the_elastic_constants_in_K": 192, "least_lattice_thermal_conductivity_at_300_K_by_Cahill's_model_in_W/(m_K)": 0.46, "lattice_thermal_conductivity_at_300_K_by_Slack's_formula_in_W/(m_K)": null}, "structure": {"cell": {"a": 2.935, "c": 5.751}, "sites": [["Cd", "2c", "1/3", "2/3", 0.25]], "relaxed_in": "SCAN", "starting_structure": "a measured one from the Crystallography Open Database"}, "notes_on_the_results": {"notes": ["Sound, from the elastic constants by VASP's SCAN: in a polycrystal 3.14 km/s lengthwise and 1.69 in shear, from a bulk modulus of 52.8 GPa, a shear modulus of 24.9 GPa and a density of 8.70 g/cm³. Its acoustic impedance is 27.4 MRayl.", "The three waves' speeds in km/s are 3.95, 2.22 and 1.41 along a; 2.24, 1.41 and 1.41 along c. Over all directions they range from 1.41 to 3.95.", "Debye temperature: 192 K, from a mean speed of 1.79 km/s, which is over the single crystal's directions and weights the slowest waves most.", "Cahill's model gives 0.46 W/(m K) at 300 K for the conductivity that its lattice would have as a glass, which is roughly the least that it could have.", "In SCAN it is a metal, whose electrons carry and scatter heat, so Slack's estimate is left out."]}, "run_times": {"this_calculation": ["The learned potential PET-OMat, finite-difference Hessian to precondition DFT's relaxation, 4 runs (2 atoms): 1 to 10 s each on 4 vCPUs (Intel Xeon), summing to 21 s.", "VASP, SCAN relaxation in a fixed cell for the elastic constants, 2 runs (2 atoms, 10,976 k-points, 1 step): 68 to 89 s each on 16 vCPUs.", "VASP, SCAN relaxation in a fixed cell for the elastic constants, 2 runs (2 atoms, 10,976 k-points): 12 min (3 steps) and 14 min (4 steps) on 32 vCPUs.", "Together these used 14 vCPU-hours."]}}